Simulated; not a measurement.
{"formula": "CdSnP2", "space_group": "I-42d", "property": "barrier to an ion's migration", "of": {"ion": "P", "charge": -3, "mechanism": "vacancy", "path": "the easiest"}, "method": {"name": "r²SCAN+rVV10 in a supercell, on paths from nudged elastic bands in the learned potential PET-MAD", "program": "The DFT code, with UPET 0.3.1 and ASE 3.30 for the paths", "known_error": "Ions with a charge of over 2, whose supercells err more, weren't tested against measurements, but plain r²SCAN missed 15 measured barriers of other vacancies by 0.12 eV on average."}, "notes": ["The values leave out spin–orbit coupling."], "caution": "The crystal's structure or ground state is in some doubt; see the notes after the results.", "structure": {"cell": {"a": 5.91, "c": 11.553}, "sites": [["Cd", "4a", 0, 0, 0], ["Sn", "4b", 0, 0, 0.5], ["P", "8d", 0.2571, 0.25, 0.125]], "relaxed_in": "r²SCAN+rVV10", "starting_structure": "a calculated one from the Materials Project"}, "values": {"barrier_eV": null}, "ground_state": {"method": "r²SCAN+rVV10", "program": "dft", "energy_above_hull_meV_per_atom": 0, "magnetic_order": "none"}, "notes_on_the_results": {"notes": ["No barrier is given, since with the charge of P as a simple ion, the vacancy's supercell has no gap left, so either that isn't its charge or the supercell is too small.", "The search ran in the learned potential PET-MAD, in a supercell of 64 atoms that repeats every 11.8 Å, with the crystal's lattice held. The vacancy is made by removing P³⁻, against a uniform background charge. A real vacancy may take a lower charge than that.", "Energies are counted from the vacancy's lowest form, and the potential's values, with the same correction for the cell's size, are in brackets. Those values and all of the potential's other figures below come from structures that the potential relaxed and DFT didn't. The hop calculated in r²SCAN+rVV10 is one of 4.12 Å along ⟨110⟩, with its saddle at 1.65 eV (1.63).", "The potential's own energies, on structures that it relaxed and DFT didn't, give 1.63 eV. Taken as they stand, DFT's give a path along a, or along a like direction in a separate row at 1.65 eV, which includes −0.08 eV for the cell's size, from structures that the potential relaxed and DFT didn't. That figure fails a check, so it may be far off, and doesn't count as a value.", "In the supercell the potential has 1.70 eV for the saddle that limits its own easiest path, and on the same structures, with no atom moved, a second potential, PET-OMat, has 1.57 eV.", "The remaining notes are on the crystal's structure and ground state.", "At its size, the gap in r²SCAN+rVV10 is typically 20 to 40% too narrow, by our tests, and can be under half the real one."]}, "run_times": {"this_property": ["The learned potential PET-MAD, relaxations and nudged elastic bands for a vacancy's hops, then single points of the smaller cell in PET-OMat (63 atoms, at least 5 paths, minima and saddles relaxed again with 319 atoms): 13 min on 16 vCPUs (AMD EPYC).", "The learned potential PET-MAD, finite-difference Hessian to precondition DFT's steps, 2 runs (63 atoms): 53 to 59 s each on 4 vCPUs (AMD EPYC).", "r²SCAN+rVV10 single point, 7 runs (63 atoms, 4 k-points, charged cell): 14 to 19 s each on 16 vCPUs (AMD EPYC), summing to 2.0 min.", "Together these used 4.1 vCPU-hours."]}}